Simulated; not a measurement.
{"formula": "LiPtIO6", "space_group": "P-31c", "property": "Bader charges", "method": {"name": "r²SCAN, with Bader's analysis of the density", "program": "our DFT code", "known_error": "In our tests on over 100 crystals, our DFT code's and VASP's mean charges of an element differed by 0.01 e in the median, and by about 0.3 e at most, in perchlorates, where our DFT code's match a calculation with all the electrons."}, "notes": ["A Bader charge is not an oxidation state: in a salt it's usually smaller, and in an alloy it also counts how the atoms share the space.", "Our own script averages the atoms' charges, and gives any maximum of the density on a bond between two like atoms of a non-metal or metalloid to those atoms.", "The values leave out spin–orbit coupling.", "The remaining notes are on the crystal's structure and ground state.", "In our tests on compounds of Rh, Ir, Pd, Pt or Au with oxygen or a halogen, the gap in r²SCAN was typically 30 to 50% narrower than HSE06's, which may itself be too wide."], "structure": {"cell": {"a": 5.131, "c": 9.262}, "sites": [["Li", "2b", 0, 0, 0], ["Pt", "2c", "1/3", "2/3", 0.25], ["I", "2d", "2/3", "1/3", 0.25], ["O", "12i", 0.0142, 0.3647, 0.6367]], "relaxed_in": "r²SCAN", "starting_structure": "a calculated one from the Alexandria database"}, "values": {"mean_charges_e": {"Li": 0.93, "Pt": 1.67, "I": 3.48, "O": -1.01}, "mean_basin_volumes_Å3": {"Li": 3.5, "Pt": 12.6, "I": 8.9, "O": 13.4}}, "ground_state": {"method": "r²SCAN", "program": "our DFT code", "energy_above_hull_meV_per_atom": 19, "magnetic_order": "none"}, "run_times": {"this_property": ["Our DFT code, r²SCAN single point with Bader charges (18 atoms, 256 k-points): 28 s on 4 vCPUs (Intel Xeon)."]}}